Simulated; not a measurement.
{"formula": "AgFe2Cl8", "space_group": "C2/m", "property": "altermagnetism and spin splitting", "method": {"name": "r²SCAN+U+rVV10 (U = 2.5 eV on Fe)", "program": "dft", "known_error": "Its classing of a given order agreed with a second analysis for all 137 antiferromagnets in our tests, so it is as sure as the calculated order and structure."}, "notes": ["In the calculated order, spins are opposed in all of the Fe–Fe pairs at 4.54 Å and in none at 4.59 Å. The real crystal's pattern can be another.", "The remaining notes are on the crystal's structure and ground state.", "r²SCAN+U+rVV10 can choose the wrong magnetic order, or give one to a crystal that really has none."], "caution": "The crystal's structure or ground state is in some doubt; see the notes after the results.", "structure": {"cell": {"a": 12.533, "b": 7.483, "c": 6.125, "beta": 99.13}, "sites": [["Ag", "2a", 0, 0, 0], ["Fe", "4i", 0.1816, 0, 0.6367], ["Cl", "4i", 0.1672, 0, 0.2635], ["Cl", "4i", 0.3534, 0, 0.743], ["Cl", "8j", 0.0977, 0.2325, 0.7554]], "relaxed_in": "r²SCAN+U+rVV10 (U = 2.5 eV on Fe)", "starting_structure": "a calculated one from the Alexandria database"}, "values": {"is_altermagnet": false, "largest_spin_moment_within_a_sphere_μB": 3.83}, "ground_state": {"method": "r²SCAN+U+rVV10", "program": "dft", "energy_above_hull_meV_per_atom": 72, "magnetic_order": "antiferromagnetic"}, "notes_on_the_results": {"notes": ["It isn't an altermagnet, since a translation takes one spin's atoms to the other's, which makes the two spins' bands the same at every k-point. None of the orders that were searched is one.", "The remaining notes are on the crystal's structure and ground state.", "The crystal has moments on Ag, which has no U, and in our tests on such compounds the gap in r²SCAN+U+rVV10 was typically a third of HSE06's."]}}